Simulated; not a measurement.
{"material": "amorphous Ta₅₁Si₂₆Ti₂₃ oxide", "family": "optical oxide films and glasses", "design": {"base": "Ta", "second": "Si", "second_percent": 26, "third": "Ti", "third_percent": 23, "fourth": null, "fourth_percent": 0}, "nominal_atomic_percent": {"O": 69.28, "Si": 7.99, "Ta": 15.67, "Ti": 7.07}, "method": "One cell of this glass, which learned potentials quenched from the melt and DFT then relaxed. One cell's values scatter about the glass's. Springs kept the hot anions from pairing. So fast a quench leaves more disorder than a real glass has, and the composition may really crystallise or unmix. VASP then calculated the cells in r²SCAN+rVV10 at one k-point, without spin. A cell counts as relaxed if no force is over 0.15 eV/Å. A learned potential proposes how the ions follow a strain or a field, and directions in which it slides are pinned. That can leave one cell's modulus a fifth too high. The moduli are Voigt's averages, an upper bound. Neighbours are counted within 1.32 times the cation's usual distance to its three nearest anions, and their means are over the cations. The mean bond length averages each kind of bond's median. The formation energy is from the elements' crystals and molecules, whose runs had their own cutoff and k-meshes, with no correction. The electrons' responses are plain r²SCAN's. The spectrum is of independent electrons on a finer mesh, with the empty bands raised by HSE06's shift. Tauc's line is fitted where α is 30,000 to 200,000 per cm, and no gap is given where it ends well below the cells' lowest transitions. The index is at 633 nm, from ε∞ in a finite field, with that spectrum's dispersion.", "check_against_measurements": {"summary": "Against measurements on dense films and bulk glasses of oxides and oxynitrides, this method's mean error, and its root-mean-square error in a change, were: density 1% low and 5% (45 cases); Young's modulus 18% low and 21% (29 cases); index 1% high and 3% (34 cases); dielectric constant κ 3% low and 37% (76 cases); Tauc gap 13% low and 23% (31 cases, and 1 with no value). Over amorphous materials of all sorts, they were 1% high and 2% for 50 bond lengths, and 1% high and 13% for 53 coordination numbers. No formation energy or thermal conductivity was compared.", "properties": {"density": {"bar": "met", "least_change_taken_as_resolved": "12%"}, "Young's modulus": {"bar": "missed, with an error in a change of 21% (23% among films), against a bar of 11% and 64% for predicting no change", "least_change_taken_as_resolved": "26%"}, "refractive index": {"bar": "missed, with an error in a change of 4.1% among films, against a bar of 3.5% and 19% for predicting no change", "least_change_taken_as_resolved": "7%"}, "dielectric constant κ": {"bar": "missed, with an error in a change of 37% (45% among films), against a bar of 15% and 90% for predicting no change", "least_change_taken_as_resolved": "57%"}, "Tauc gap": {"bar": "missed, with an error in a change of 23%, against a bar of 9% and 39% for predicting no change", "least_change_taken_as_resolved": "26%"}, "mean bond length": {"bar": "missed, with an error in a change of 2.7% among films, against a bar of 2% and 22% for predicting no change", "least_change_taken_as_resolved": "4%"}, "mean coordination number": {"bar": "missed, with an error in a change of 13% (15% among films), against a bar of 10% and 69% for predicting no change", "least_change_taken_as_resolved": "17%"}}}, "atoms_in_the_cell": {"O": 72, "Si": 8, "Ta": 16, "Ti": 8}, "density_g_per_cm3": 5.346, "youngs_modulus_gpa": 68.57, "mean_coordination": 5.0, "mean_bond_length_angstrom": 1.865, "formation_energy_ev_per_atom": -3.047, "bulk_modulus_gpa": 65.248, "shear_modulus_gpa": 25.878, "failures": [], "structure_from_the_learned_potential": {"cubic_cell_side_angstrom": 11.322, "positions_angstrom": {"O": [[7.254, 10.45, 2.552], [7.088, 7.771, 5.277], [7.86, 1.684, 1.923], [7.399, 0.064, 8.054], [6.524, 5.957, 3.333], [8.8, 6.738, 2.11], [1.784, 8.487, 4.396], [2.104, 10.549, 8.573], [0.055, 8.949, 9.64], [9.371, 9.173, 3.568], [2.342, 7.724, 7.121], [4.302, 2.589, 1.812], [9.609, 11.088, 10.222], [9.821, 11.077, 1.963], [2.558, 9.198, 11.288], [7.168, 5.181, 6.175], [3.993, 7.225, 0.74], [6.154, 6.657, 8.031], [2.125, 3.429, 3.655], [7.086, 2.55, 4.896], [9.971, 1.805, 7.45], [6.941, 10.681, 0.141], [10.738, 4.221, 7.517], [3.795, 6.126, 3.122], [10.454, 5.382, 10.217], [8.183, 4.093, 3.259], [9.324, 6.549, 7.497], [3.409, 1.591, 8.221], [5.148, 8.866, 7.188], [2.326, 0.968, 4.472], [5.503, 0.806, 3.363], [11.096, 8.666, 1.403], [4.454, 11.07, 1.203], [3.274, 4.279, 0.382], [6.56, 7.997, 1.061], [7.804, 8.855, 7.697], [0.919, 3.815, 0.868], [3.966, 9.99, 5.058], [0.718, 2.582, 5.857], [8.402, 2.034, 9.685], [8.539, 0.494, 4.276], [4.745, 10.848, 9.009], [0.538, 11.011, 0.374], [10.363, 10.633, 7.782], [5.423, 4.186, 9.878], [10.144, 2.086, 0.391], [1.204, 10.42, 6.047], [8.225, 4.264, 0.479], [11.26, 6.178, 1.722], [3.246, 2.911, 6.008], [3.779, 7.7, 9.466], [7.862, 4.598, 8.69], [6.206, 2.068, 0.186], [1.769, 6.669, 10.813], [11.276, 8.116, 6.758], [10.546, 2.049, 3.056], [2.932, 0.674, 10.615], [1.725, 1.419, 1.62], [6.465, 8.822, 9.926], [4.837, 4.53, 4.824], [4.118, 5.343, 7.797], [5.047, 0.995, 6.207], [10.957, 6.853, 4.313], [5.527, 3.128, 7.403], [6.632, 10.258, 5.402], [5.183, 8.492, 3.3], [9.62, 3.181, 5.298], [8.813, 8.797, 11.275], [4.462, 7.053, 5.574], [2.201, 10.352, 2.627], [5.904, 5.179, 1.16], [2.276, 5.702, 5.266]], "Si": [[8.75, 10.613, 3.117], [3.028, 7.705, 10.882], [4.274, 2.195, 7.006], [3.811, 5.797, 4.709], [2.076, 2.448, 5.009], [10.64, 2.953, 6.528], [7.221, 9.054, 0.035], [3.267, 0.228, 9.103]], "Ta": [[10.563, 9.644, 11.103], [6.383, 0.729, 4.94], [0.62, 9.674, 7.649], [4.059, 7.167, 7.658], [5.061, 3.748, 0.313], [5.221, 7.053, 2.156], [10.265, 7.667, 2.759], [2.539, 10.847, 0.866], [8.29, 2.459, 0.187], [0.483, 5.483, 0.166], [1.13, 7.26, 5.504], [6.162, 0.437, 1.519], [9.116, 0.574, 8.594], [7.621, 7.172, 6.919], [6.249, 9.847, 8.39], [2.486, 3.102, 1.843]], "Ti": [[7.731, 5.307, 2.023], [5.983, 4.671, 8.201], [11.04, 1.087, 1.558], [5.437, 8.843, 5.095], [8.953, 2.389, 3.846], [2.344, 10.436, 4.532], [6.639, 4.447, 4.698], [9.548, 5.131, 8.561]]}}, "structure_relaxed_by_dft": {"cubic_cell_side_angstrom": 11.307, "positions_angstrom": {"O": [[7.042, 10.686, 3.051], [7.084, 7.765, 5.314], [7.793, 1.766, 2.084], [7.496, 0.268, 7.881], [6.5, 5.878, 3.346], [8.615, 6.853, 2.138], [1.777, 8.4, 4.42], [2.072, 10.548, 8.462], [11.294, 8.977, 9.544], [9.271, 9.152, 3.61], [2.33, 7.482, 7.107], [4.371, 2.454, 1.653], [9.587, 11.114, 10.179], [9.664, 11.062, 2.007], [2.51, 9.168, 11.179], [7.095, 5.181, 6.199], [3.908, 7.208, 0.782], [6.204, 6.625, 8.143], [2.206, 3.38, 3.564], [7.036, 2.473, 4.837], [10.296, 2.011, 7.764], [6.981, 10.72, 0.544], [10.912, 4.435, 7.294], [3.828, 6.09, 3.066], [10.42, 5.285, 10.147], [8.288, 4.134, 3.395], [9.346, 6.611, 7.49], [3.349, 1.635, 8.129], [5.101, 8.729, 7.19], [2.333, 0.918, 4.392], [5.247, 0.917, 3.449], [10.99, 8.608, 1.369], [4.389, 11.024, 1.197], [3.365, 4.258, 0.353], [6.421, 8.06, 0.891], [7.826, 8.871, 7.716], [0.98, 3.798, 0.843], [3.963, 9.922, 4.993], [0.761, 2.567, 5.754], [8.372, 2.082, 9.762], [8.635, 0.471, 4.468], [4.719, 10.918, 8.738], [0.464, 10.946, 0.41], [10.289, 10.724, 7.671], [5.571, 4.181, 9.816], [10.18, 2.035, 0.476], [1.156, 10.42, 5.94], [8.305, 4.228, 0.568], [10.988, 6.065, 1.721], [3.296, 2.882, 5.912], [3.721, 7.511, 9.487], [7.996, 4.494, 8.524], [6.264, 2.067, 0.196], [1.654, 6.655, 10.892], [11.284, 8.146, 6.72], [10.553, 1.998, 3.146], [2.914, 0.615, 10.524], [1.737, 1.37, 1.571], [6.477, 9.315, 9.794], [4.837, 4.475, 4.771], [4.241, 5.239, 7.682], [5.081, 0.959, 6.141], [10.876, 6.814, 4.312], [5.568, 3.048, 7.38], [6.502, 10.232, 5.798], [5.278, 8.414, 3.316], [9.555, 3.036, 5.487], [8.717, 8.825, 11.179], [4.454, 6.99, 5.54], [2.135, 10.258, 2.572], [5.975, 5.2, 1.138], [2.268, 5.619, 5.165]], "Si": [[8.686, 10.625, 3.249], [2.957, 7.642, 10.888], [4.303, 2.151, 6.923], [3.808, 5.745, 4.648], [2.128, 2.409, 4.923], [10.767, 3.002, 6.564], [7.131, 9.186, 11.274], [3.238, 0.248, 8.981]], "Ta": [[10.476, 9.614, 11.037], [6.423, 0.616, 4.844], [0.544, 9.741, 7.571], [4.071, 7.076, 7.668], [5.157, 3.767, 0.239], [5.245, 7.03, 2.096], [10.175, 7.65, 2.768], [2.486, 10.802, 0.806], [8.316, 2.418, 0.301], [0.381, 5.432, 0.186], [1.106, 7.156, 5.501], [5.971, 0.605, 1.656], [9.163, 0.729, 8.596], [7.613, 7.182, 6.985], [6.273, 10.046, 8.047], [2.541, 3.042, 1.757]], "Ti": [[7.772, 5.274, 2.099], [6.086, 4.614, 8.084], [11.009, 1.015, 1.656], [5.403, 8.729, 5.133], [8.959, 2.367, 3.95], [2.338, 10.373, 4.465], [6.63, 4.4, 4.702], [9.636, 5.124, 8.438]]}}, "run_times": ["melt and quench on the learned potential PET-MAD-S 1.6 (with VASP's single points, to correct its pressure), 6 runs (101 to 104 atoms): 7,341 to 7,981 s each on 4 vCPUs (AMD EPYC).", "r²SCAN+rVV10 relaxation in VASP, 6 runs (101 to 104 atoms): 567 to 2,599 s each on 16 vCPUs (AMD EPYC).", "r²SCAN response to a field in VASP, 4 runs (101 atoms): 1,451 to 2,276 s each on 16 vCPUs (AMD EPYC, Intel Xeon).", "r²SCAN+rVV10 force constants in VASP, 4 runs (101 atoms): 506 to 983 s each on 16 vCPUs (AMD EPYC, Intel Xeon).", "r²SCAN+rVV10 elastic constants in VASP, 6 runs (101 to 104 atoms): 1,017 to 1,828 s each on 16 vCPUs (AMD EPYC).", "HSE06 levels in VASP, 4 runs (101 atoms): 186 to 368 s each on 16 vCPUs (AMD EPYC, Intel Xeon).", "r²SCAN optical spectrum in VASP, 4 runs (101 atoms): 555 to 1,052 s each on 16 vCPUs (AMD EPYC).", "r²SCAN response to a field in VASP (again, by damped steps, as the Born charges had missed their sum rule) (101 atoms): 2,958 s on 16 vCPUs (AMD EPYC)."]}